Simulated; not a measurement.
{"material": "TiRh₃ on AlGaAs₂(110)", "family": "metallic compounds on III–V and II–VI semiconductors", "design": {"semiconductor": "AlGaAs2", "face": "(110)", "contact": "TiRh3"}, "name": "TiRh₃ on AlGaAs₂(110)", "semiconductor": "AlGaAs2", "semiconductor_face": "(110)", "contact": "TiRh3", "contact_structure": "relaxed from COD 1537861", "contact_space_group": "Pm-3m", "spin": "none, so any magnetic order is left out", "terminating_element": null, "segregated_element": null, "method": "Periodic cells of alternating semiconductor and contact, each with two interfaces and its own orientation of the contact, which takes the strain. The learned potential PET-MAD chose each cell's endings and arrangement. Our DFT code then relaxed all but the semiconductor's middle in r²SCAN (PAW, 480 eV). A barrier joins r²SCAN's Fermi level to the bulk's HSE06 band edges through the electrostatic potential in that middle, with spin–orbit coupling in the valence edge. It and the interface energy are means of the cell's two interfaces. The interface energy is against the bulk semiconductor and the strained contact, whose strain energy is the learned potential's, at the chemical potentials given, which are in the middle of any range that is left free, and against the pure element for any added atoms. That with no reservoir has each cell at the potentials that favour it least, of those that the two crystals allow with the difference between the two mixed elements held as given. A relaxation has settled once its forces are under 0.12 eV/Å and the next step promises under 0.03 eV, or once they are under 0.35 eV/Å and two steps have gained under 0.03 eV.", "check_against_measurements": {"summary": "This method failed its comparison with measurements on such contacts. Against 47 published barriers of cleanly laid contacts on III–V crystals, nearly all pure metals and two on an antimony-covered face, it was 0.30 eV off (root mean square), and 0.19 eV too low on average. The difference between two contacts on one crystal was 0.22 eV off, which is worse than the 0.17 eV of predicting none, though the difference between two semiconductors under one metal did beat that. These compounds, the ordered alloys and interface energies are unchecked. So these values are this method's, and aren't known to be a real contact's.", "properties": {}}, "notes": ["arsenic's chemical potential is against its layers as r²SCAN relaxed them, which lie much further apart than in grey arsenic", "every interface is clean and at 0 K; the search lets the outer 3 to 4 Å of each crystal mix, which for a reactive metal can take up most or all of the contact, as that may be only 11 Å thick", "the search is short and can miss the lowest arrangement, and the barriers have no image lowering or band bending", "the k-mesh is shifted to leave out the zone's centre, so states at a band's very edge aren't sampled; a negative barrier means that the Fermi level lies in the band, and its size is rough", "VASP supplied the band edges' small steps from the k-mesh to the true extrema, and the spin–orbit shift", "the two mixed elements' chemical potentials differ as the energies of formation of AlAs and GaAs do, or as nearly as the contact allows", "AlGaAs₂ is an ordered crystal, which stands for the alloy with equal parts", "a parent compound's calculated gap is 0.2 to 0.4 eV too narrow, so this crystal's is probably narrower than the real alloy's"], "electron_barrier_eV": 0.89, "hole_barrier_eV": 0.85, "hse06_band_gap_eV": 1.74, "interface_energy_J_per_m2": 0.45, "interface_energy_with_no_reservoir_J_per_m2": 0.98, "values_are": "means over the cells", "cells_without_a_result": 0, "barrier_standard_error_eV": 0.1, "barrier_standard_error_is": "from the 0.14 eV by which such a contact's cells usually scatter", "chemical_potentials_against_the_elements_eV": {"Al": -0.79, "Ga": -0.45, "As": -0.45, "Ti": -1.35, "Rh": -0.45}, "cells": [{"contact_face": "(100)", "contact_strains_percent": [5.1, -1.1], "area_angstrom2": 91.0, "formula": "Al29As52Ga27Rh66Ti18", "electron_barrier_eV": 0.96, "hole_barrier_eV": 0.78, "interface_energy_J_per_m2": 0.41, "k_mesh": [4, 2, 1], "largest_force_eV_per_angstrom": 0.062, "relaxation_settled": true, "thickest_mixed_layer_angstrom": 0.0, "contact_atoms": 84, "contact_atoms_over_3.6_angstrom_from_the_semiconductors": 40, "structure_from_the_learned_potential": {"lattice_angstrom": [[8.029, 0.0, 0.0], [0.0, 11.333, 0.0], [4.008, 5.647, 39.451]], "species": ["Ti", "Ti", "Rh", "Rh", "Rh", "Rh", "Ti", "Ti", "Ti", "Ti", "Rh", "Rh", "Rh", "Rh", "Rh", "Rh", "Rh", "Rh", "Rh", "Rh", "Rh", "Rh", "Rh", "Rh", "As", "As", "Al", "Ga", "Al", "Al", "Al", "Al", "As", "As", "As", "As", "As", "As", "Ga", "Ga", "Ga", "Ga", "Al", "Al", "As", "Al", "Al", "As", "As", "As", "Ga", "As", "Ga", "As", "Ga", "As", "Ga", "As", "Al", "Al", "Al", "Al", "As", "As", "As", "As", "Ga", "As", "Ga", "As", "Ga", "As", "Ga", "As", "Al", "Al", "Al", "Al", "As", "As", "As", "As", "Ga", "As", "Ga", "As", "Ga", "As", "Ga", "As", "Al", "Al", "Al", "Al", "As", "As", "As", "As", "Ga", "As", "Ga", "As", "Ga", "As", "Ga", "As", "As", "As", "Al", "Al", "As", "As", "Al", "Al", "Ga", "Ga", "Ga", "Ga", "As", "As", "As", "As", "As", "As", "Al", "Al", "Al", "Al", "Ga", "Ga", "As", "As", "Rh", "Rh", "Rh", "Rh", "Rh", "Rh", "Rh", "Rh", "Rh", "Rh", "Rh", "Rh", "Rh", "Rh", "Ti", "Ti", "Ti", "Ti", "Rh", "Rh", "Rh", "Rh", "Ti", "Ti", "Rh", "Rh", "Rh", "Rh", "Rh", "Rh", "Rh", "Rh", "Rh", "Rh", "Rh", "Rh", "Ti", "Ti", "Ti", "Ti", "Ti", "Ti", "Rh", "Rh", "Rh", "Rh", "Rh", "Rh", "Rh", "Rh", "Rh", "Rh", "Rh", "Rh", "Rh", "Rh", "Rh", "Rh", "Rh", "Rh"], "cartesian_positions_angstrom": [[2.003, 10.253, -16.123], [6.032, 10.253, -16.123], [4.017, 8.22, -16.02], [0.003, 8.232, -16.014], [8.029, 0.964, -15.978], [4.014, 0.966, -15.97], [6.026, 6.422, -15.896], [2.007, 6.422, -15.896], [2.01, 2.719, -15.858], [6.023, 2.718, -15.858], [8.03, 4.542, -15.822], [4.015, 4.545, -15.822], [0.004, 10.249, -14.43], [4.019, 10.238, -14.451], [2.011, 8.451, -14.175], [6.025, 8.45, -14.175], [2.006, 0.719, -14.164], [6.029, 0.72, -14.164], [8.031, 6.513, -13.901], [4.016, 6.52, -13.899], [8.031, 2.612, -13.784], [4.016, 2.618, -13.772], [6.024, 4.589, -13.759], [2.01, 4.589, -13.759], [0.002, 8.684, -12.612], [4.016, 8.712, -12.606], [4.013, 0.385, -12.582], [8.027, 0.372, -12.5], [6.022, 6.776, -12.442], [2.011, 6.776, -12.442], [2.007, 2.412, -12.345], [6.025, 2.413, -12.345], [8.032, 4.585, -12.321], [4.017, 4.595, -12.318], [2.031, 1.604, -9.986], [6.006, 1.604, -9.987], [6.027, 6.905, -10.016], [2.011, 6.905, -10.016], [4.019, 11.429, -10.1], [0.004, 11.522, -10.043], [0.003, 5.51, -9.908], [4.018, 5.513, -9.906], [6.023, 8.508, -8.082], [2.007, 8.508, -8.082], [8.03, 9.941, -8.136], [6.021, 2.85, -7.958], [2.01, 2.85, -7.958], [4.015, 9.935, -8.127], [8.03, 4.177, -7.922], [4.015, 4.181, -7.921], [8.029, 0.0, -6.022], [6.022, 7.089, -6.022], [8.029, 5.667, -6.022], [6.022, 1.422, -6.022], [4.015, 0.0, -6.022], [2.007, 7.089, -6.022], [4.015, 5.667, -6.022], [2.007, 1.422, -6.022], [6.022, 8.5, -4.015], [6.022, 2.833, -4.015], [2.007, 8.5, -4.015], [2.007, 2.833, -4.015], [8.029, 9.911, -4.015], [8.029, 4.245, -4.015], [4.015, 9.911, -4.015], [4.015, 4.245, -4.015], [8.029, 0.0, -2.007], [6.022, 7.089, -2.007], [8.029, 5.667, -2.007], [6.022, 1.422, -2.007], [4.015, 0.0, -2.007], [2.007, 7.089, -2.007], [4.015, 5.667, -2.007], [2.007, 1.422, -2.007], [6.022, 8.5, 0.0], [6.022, 2.833, 0.0], [2.007, 8.5, 0.0], [2.007, 2.833, 0.0], [8.029, 9.911, 0.0], [8.029, 4.245, 0.0], [4.015, 9.911, 0.0], [4.015, 4.245, 0.0], [8.029, 0.0, 2.007], [6.022, 7.089, 2.007], [8.029, 5.667, 2.007], [6.022, 1.422, 2.007], [4.015, 0.0, 2.007], [2.007, 7.089, 2.007], [4.015, 5.667, 2.007], [2.007, 1.422, 2.007], [6.022, 8.5, 4.015], [6.022, 2.833, 4.015], [2.007, 8.5, 4.015], [2.007, 2.833, 4.015], [8.029, 9.911, 4.015], [8.029, 4.245, 4.015], [4.015, 9.911, 4.015], [4.015, 4.245, 4.015], [8.029, 0.0, 6.022], [6.022, 7.089, 6.022], [8.029, 5.667, 6.022], [6.022, 1.422, 6.022], [4.015, 0.0, 6.022], [2.007, 7.089, 6.022], [4.015, 5.667, 6.022], [2.007, 1.422, 6.022], [8.024, 9.847, 7.918], [4.009, 9.847, 7.918], [6.016, 8.523, 7.95], [2.001, 8.523, 7.95], [-0.004, 4.269, 8.134], [4.012, 4.27, 8.134], [2.003, 2.837, 8.087], [6.018, 2.836, 8.087], [4.014, 11.164, 9.913], [-0.0, 11.164, 9.913], [4.018, 5.839, 10.05], [0.003, 5.838, 10.05], [2.011, 7.285, 9.983], [6.027, 7.285, 9.982], [2.007, 1.223, 10.021], [6.022, 1.223, 10.021], [4.01, 10.229, 12.327], [8.024, 10.229, 12.327], [2.003, 8.056, 12.351], [6.018, 8.055, 12.351], [6.019, 1.082, 12.447], [2.004, 1.082, 12.447], [4.008, 6.014, 12.502], [8.023, 6.013, 12.503], [4.01, 2.994, 12.622], [-0.004, 2.996, 12.623], [2.002, 10.23, 13.763], [6.017, 10.23, 13.763], [8.024, 8.254, 13.788], [4.01, 8.254, 13.788], [8.024, 0.823, 13.908], [4.01, 0.823, 13.908], [6.018, 6.36, 14.164], [2.003, 6.361, 14.164], [6.019, 2.76, 14.18], [2.004, 2.759, 14.182], [4.011, 4.562, 14.435], [-0.003, 4.561, 14.438], [8.024, 10.187, 15.831], [4.009, 10.186, 15.831], [6.02, 8.356, 15.86], [2.002, 8.357, 15.861], [6.016, 0.736, 15.899], [2.005, 0.734, 15.899], [8.024, 6.606, 15.985], [4.01, 6.605, 15.985], [4.012, 2.549, 16.024], [8.026, 2.546, 16.024], [2.007, 4.566, 16.125], [6.017, 4.565, 16.125], [8.025, 4.562, 17.869], [8.026, 0.712, 17.83], [8.026, 8.382, 17.856], [4.01, 4.562, 17.871], [4.011, 0.711, 17.828], [4.011, 8.382, 17.856], [6.019, 6.509, 17.863], [6.02, 2.607, 17.88], [6.019, 10.211, 17.791], [2.004, 6.509, 17.863], [2.005, 2.607, 17.879], [2.004, 10.211, 17.791], [6.019, 4.558, 19.729], [6.018, 0.728, 19.725], [6.016, 8.372, 19.727], [2.002, 4.558, 19.728], [2.002, 0.729, 19.725], [2.002, 8.372, 19.728], [8.024, 6.477, 19.732], [8.025, 2.627, 19.731], [8.023, 10.221, 19.729], [4.01, 6.478, 19.731], [4.01, 2.625, 19.73], [4.009, 10.224, 19.729], [8.025, 4.562, 21.595], [8.026, 0.711, 21.62], [8.026, 8.386, 21.603], [4.01, 4.561, 21.588], [4.011, 0.713, 21.626], [4.011, 8.385, 21.6], [6.019, 6.511, 21.595], [6.019, 2.606, 21.576], [6.019, 10.214, 21.661], [2.003, 6.511, 21.595], [2.005, 2.606, 21.576], [2.004, 10.214, 21.661]]}, "structure_relaxed_in_r2scan": {"lattice_angstrom": [[8.029, 0.0, 0.0], [0.0, 11.333, 0.0], [4.01, 5.651, 39.414]], "species": ["Ti", "Ti", "Rh", "Rh", "Rh", "Rh", "Ti", "Ti", "Ti", "Ti", "Rh", "Rh", "Rh", "Rh", "Rh", "Rh", "Rh", "Rh", "Rh", "Rh", "Rh", "Rh", "Rh", "Rh", "As", "As", "Al", "Ga", "Al", "Al", "Al", "Al", "As", "As", "As", "As", "As", "As", "Ga", "Ga", "Ga", "Ga", "Al", "Al", "As", "Al", "Al", "As", "As", "As", "Ga", "As", "Ga", "As", "Ga", "As", "Ga", "As", "Al", "Al", "Al", "Al", "As", "As", "As", "As", "Ga", "As", "Ga", "As", "Ga", "As", "Ga", "As", "Al", "Al", "Al", "Al", "As", "As", "As", "As", "Ga", "As", "Ga", "As", "Ga", "As", "Ga", "As", "Al", "Al", "Al", "Al", "As", "As", "As", "As", "Ga", "As", "Ga", "As", "Ga", "As", "Ga", "As", "As", "As", "Al", "Al", "As", "As", "Al", "Al", "Ga", "Ga", "Ga", "Ga", "As", "As", "As", "As", "As", "As", "Al", "Al", "Al", "Al", "Ga", "Ga", "As", "As", "Rh", "Rh", "Rh", "Rh", "Rh", "Rh", "Rh", "Rh", "Rh", "Rh", "Rh", "Rh", "Rh", "Rh", "Ti", "Ti", "Ti", "Ti", "Rh", "Rh", "Rh", "Rh", "Ti", "Ti", "Rh", "Rh", "Rh", "Rh", "Rh", "Rh", "Rh", "Rh", "Rh", "Rh", "Rh", "Rh", "Ti", "Ti", "Ti", "Ti", "Ti", "Ti", "Rh", "Rh", "Rh", "Rh", "Rh", "Rh", "Rh", "Rh", "Rh", "Rh", "Rh", "Rh", "Rh", "Rh", "Rh", "Rh", "Rh", "Rh"], "cartesian_positions_angstrom": [[1.992, 10.24, -16.093], [6.04, 10.24, -16.093], [4.016, 8.182, -16.003], [0.001, 8.202, -16.001], [8.03, 0.957, -15.964], [4.016, 0.97, -15.951], [6.027, 6.406, -15.905], [2.005, 6.406, -15.905], [2.009, 2.712, -15.872], [6.022, 2.712, -15.872], [8.031, 4.549, -15.804], [4.016, 4.552, -15.805], [0.001, 10.225, -14.45], [4.015, 10.221, -14.483], [2.008, 8.425, -14.186], [6.023, 8.425, -14.186], [2.006, 0.716, -14.153], [6.025, 0.716, -14.153], [8.031, 6.501, -13.902], [4.016, 6.504, -13.9], [8.03, 2.633, -13.812], [4.016, 2.632, -13.798], [6.023, 4.583, -13.792], [2.009, 4.583, -13.792], [0.001, 8.704, -12.61], [4.016, 8.734, -12.617], [4.016, 0.357, -12.612], [8.031, 0.356, -12.538], [6.021, 6.785, -12.436], [2.011, 6.785, -12.436], [2.005, 2.413, -12.357], [6.027, 2.413, -12.357], [8.03, 4.583, -12.307], [4.016, 4.589, -12.306], [2.025, 1.632, -9.997], [6.006, 1.632, -9.997], [6.022, 6.898, -10.002], [2.009, 6.898, -10.002], [4.016, 11.449, -10.116], [0.001, 11.529, -10.079], [0.001, 5.501, -9.901], [4.016, 5.502, -9.899], [6.023, 8.514, -8.088], [2.007, 8.514, -8.088], [8.03, 9.954, -8.14], [6.021, 2.852, -7.96], [2.009, 2.852, -7.96], [4.015, 9.948, -8.128], [8.03, 4.177, -7.91], [4.015, 4.18, -7.908], [8.029, 0.0, -6.022], [6.022, 7.089, -6.022], [8.029, 5.667, -6.022], [6.022, 1.422, -6.022], [4.015, 0.0, -6.022], [2.007, 7.089, -6.022], [4.015, 5.667, -6.022], [2.007, 1.422, -6.022], [6.022, 8.5, -4.015], [6.022, 2.833, -4.015], [2.007, 8.5, -4.015], [2.007, 2.833, -4.015], [8.029, 9.911, -4.015], [8.029, 4.245, -4.015], [4.015, 9.911, -4.015], [4.015, 4.245, -4.015], [8.029, 0.0, -2.007], [6.022, 7.089, -2.007], [8.029, 5.667, -2.007], [6.022, 1.422, -2.007], [4.015, 0.0, -2.007], [2.007, 7.089, -2.007], [4.015, 5.667, -2.007], [2.007, 1.422, -2.007], [6.022, 8.5, 0.0], [6.022, 2.833, 0.0], [2.007, 8.5, 0.0], [2.007, 2.833, 0.0], [8.029, 9.911, 0.0], [8.029, 4.245, 0.0], [4.015, 9.911, 0.0], [4.015, 4.245, 0.0], [8.029, 0.0, 2.007], [6.022, 7.089, 2.007], [8.029, 5.667, 2.007], [6.022, 1.422, 2.007], [4.015, 0.0, 2.007], [2.007, 7.089, 2.007], [4.015, 5.667, 2.007], [2.007, 1.422, 2.007], [6.022, 8.5, 4.015], [6.022, 2.833, 4.015], [2.007, 8.5, 4.015], [2.007, 2.833, 4.015], [8.029, 9.911, 4.015], [8.029, 4.245, 4.015], [4.015, 9.911, 4.015], [4.015, 4.245, 4.015], [8.029, 0.0, 6.022], [6.022, 7.089, 6.022], [8.029, 5.667, 6.022], [6.022, 1.422, 6.022], [4.015, 0.0, 6.022], [2.007, 7.089, 6.022], [4.015, 5.667, 6.022], [2.007, 1.422, 6.022], [8.027, 9.847, 7.908], [4.012, 9.847, 7.908], [6.02, 8.523, 7.955], [2.005, 8.523, 7.955], [-0.001, 4.282, 8.14], [4.014, 4.282, 8.14], [2.006, 2.842, 8.095], [6.021, 2.842, 8.095], [4.013, 11.158, 9.908], [-0.002, 11.158, 9.908], [4.014, 5.847, 10.087], [-0.0, 5.846, 10.089], [2.006, 7.309, 9.994], [6.022, 7.309, 9.994], [2.005, 1.221, 10.012], [6.02, 1.221, 10.012], [4.011, 10.232, 12.318], [8.026, 10.232, 12.318], [2.004, 8.063, 12.365], [6.019, 8.063, 12.365], [6.019, 1.096, 12.447], [2.004, 1.096, 12.447], [4.012, 6.002, 12.543], [8.027, 6.0, 12.545], [4.012, 3.018, 12.622], [-0.003, 3.02, 12.624], [2.004, 10.231, 13.802], [6.019, 10.231, 13.802], [8.026, 8.28, 13.817], [4.012, 8.28, 13.818], [8.026, 0.816, 13.915], [4.012, 0.816, 13.916], [6.018, 6.365, 14.16], [2.004, 6.365, 14.16], [6.019, 2.739, 14.197], [2.004, 2.739, 14.197], [4.011, 4.541, 14.46], [-0.004, 4.541, 14.465], [8.026, 10.197, 15.816], [4.011, 10.196, 15.815], [6.018, 8.355, 15.879], [2.004, 8.355, 15.879], [6.018, 0.724, 15.915], [2.004, 0.724, 15.915], [8.026, 6.608, 15.969], [4.011, 6.606, 15.97], [4.011, 2.519, 16.013], [8.026, 2.517, 16.013], [2.007, 4.559, 16.097], [6.016, 4.559, 16.097], [8.026, 4.554, 17.834], [8.026, 0.715, 17.836], [8.026, 8.375, 17.845], [4.011, 4.555, 17.838], [4.011, 0.714, 17.833], [4.011, 8.378, 17.845], [6.019, 6.489, 17.842], [6.019, 2.612, 17.865], [6.019, 10.202, 17.8], [2.004, 6.489, 17.842], [2.004, 2.612, 17.865], [2.004, 10.202, 17.8], [6.023, 4.555, 19.714], [6.018, 0.733, 19.71], [6.018, 8.356, 19.713], [2.0, 4.555, 19.713], [2.004, 0.733, 19.71], [2.004, 8.356, 19.713], [8.026, 6.468, 19.715], [8.026, 2.641, 19.714], [8.026, 10.209, 19.711], [4.011, 6.472, 19.713], [4.011, 2.637, 19.711], [4.012, 10.211, 19.712], [8.026, 4.555, 21.603], [8.026, 0.714, 21.583], [8.026, 8.378, 21.58], [4.011, 4.555, 21.584], [4.011, 0.716, 21.589], [4.011, 8.379, 21.58], [6.02, 6.49, 21.585], [6.018, 2.61, 21.56], [6.018, 10.205, 21.624], [2.003, 6.49, 21.585], [2.004, 2.61, 21.56], [2.005, 10.205, 21.624]]}}, {"contact_face": "(100)", "contact_strains_percent": [4.9, -0.9], "area_angstrom2": 91.0, "formula": "Al28As60Ga32Rh61Ti24", "electron_barrier_eV": 0.81, "hole_barrier_eV": 0.92, "interface_energy_J_per_m2": 0.48, "k_mesh": [6, 2, 1], "largest_force_eV_per_angstrom": 0.088, "relaxation_settled": true, "thickest_mixed_layer_angstrom": 0.3, "contact_atoms": 85, "contact_atoms_over_3.6_angstrom_from_the_semiconductors": 51, "structure_from_the_learned_potential": {"lattice_angstrom": [[0.0, 5.667, 0.0], [-16.059, 0.0, 0.0], [-2.784, -2.774, 43.381]], "species": ["Rh", "Rh", "Rh", "Rh", "Rh", "Rh", "Rh", "Rh", "Rh", "Rh", "Rh", "Rh", "Ti", "Ti", "Ti", "Ti", "Ti", "Ti", "Rh", "Rh", "Rh", "Rh", "Rh", "Rh", "As", "As", "As", "Ga", "As", "Ga", "Ga", "Ga", "Al", "Al", "As", "Al", "As", "Al", "As", "As", "As", "As", "As", "As", "Ga", "Ga", "Ga", "Ga", "Al", "Al", "Al", "Al", "As", "As", "As", "As", "Ga", "As", "Ga", "As", "Ga", "As", "Ga", "As", "Al", "Al", "Al", "Al", "As", "As", "As", "As", "Ga", "As", "Ga", "As", "Ga", "As", "Ga", "As", "Al", "Al", "Al", "Al", "As", "As", "As", "As", "Ga", "As", "Ga", "As", "Ga", "As", "Ga", "As", "Al", "Al", "Al", "Al", "As", "As", "As", "As", "Ga", "As", "Ga", "As", "Ga", "As", "Ga", "As", "As", "As", "As", "As", "Al", "Al", "Al", "Al", "Ga", "Ga", "Ga", "Ga", "As", "As", "As", "As", "As", "As", "Al", "As", "As", "Al", "Al", "Al", "Rh", "Ga", "Ga", "Ga", "Ga", "As", "As", "As", "As", "Rh", "Rh", "Rh", "Rh", "Rh", "Rh", "Ti", "Ti", "Ti", "Ti", "Ti", "Ti", "Rh", "Rh", "Rh", "Rh", "Rh", "Rh", "Rh", "Rh", "Rh", "Rh", "Rh", "Rh", "Ti", "Ti", "Ti", "Ti", "Ti", "Ti", "Rh", "Rh", "Rh", "Rh", "Rh", "Rh", "Rh", "Rh", "Rh", "Rh", "Rh", "Rh", "Rh", "Rh", "Rh", "Rh", "Rh", "Rh", "Ti", "Ti", "Ti", "Ti", "Ti", "Ti", "Rh", "Rh", "Rh", "Rh", "Rh", "Rh"], "cartesian_positions_angstrom": [[-12.389, 4.854, -17.924], [-4.362, 4.829, -17.903], [-12.383, 1.981, -17.947], [-9.693, 2.047, -17.925], [-4.351, 2.056, -17.916], [-1.672, 1.987, -17.904], [-7.04, 2.087, -17.882], [-15.064, 1.937, -17.882], [-9.695, 4.906, -17.866], [-15.063, 4.783, -17.85], [-1.673, 4.787, -17.849], [-7.043, 4.913, -17.837], [-5.621, 0.673, -16.259], [-13.64, 3.33, -16.256], [-11.065, 0.65, -16.25], [-3.027, 3.377, -16.2], [-8.445, 3.395, -16.185], [-0.399, 0.634, -16.181], [-11.058, 3.498, -16.014], [-3.038, 0.525, -16.004], [-0.312, 3.337, -15.904], [-5.737, 3.564, -15.872], [-13.728, 0.421, -15.88], [-8.349, 0.75, -15.866], [-1.86, 1.939, -14.37], [-10.057, 1.909, -14.355], [-14.677, 2.047, -14.29], [-12.184, 4.872, -14.285], [-6.506, 1.845, -14.229], [-4.317, 5.027, -14.267], [-15.22, 4.812, -14.262], [-7.176, 4.951, -14.252], [-1.966, 2.87, -12.11], [-9.986, 2.854, -12.101], [-4.059, 4.161, -12.011], [-14.147, 2.811, -11.958], [-8.003, 4.314, -12.001], [-6.121, 2.786, -11.942], [-12.07, 4.15, -11.977], [-16.037, 4.338, -11.982], [-2.006, 1.443, -10.092], [-10.023, 1.435, -10.085], [-14.037, 1.386, -10.009], [-6.008, 1.376, -9.99], [-3.994, 5.652, -10.049], [-12.021, 5.662, -10.037], [-8.029, 5.691, -9.989], [-0.004, 5.708, -9.973], [-2.018, 2.82, -8.04], [-10.042, 2.819, -8.039], [-14.043, 2.842, -8.022], [-6.014, 2.842, -8.016], [-4.006, 4.245, -8.034], [-12.033, 4.244, -8.032], [-8.037, 4.227, -8.026], [-0.01, 4.229, -8.024], [-12.044, 0.0, -6.022], [-14.051, 1.422, -6.022], [-8.029, 0.0, -6.022], [-10.037, 1.422, -6.022], [-4.015, 0.0, -6.022], [-6.022, 1.422, -6.022], [0.0, 0.0, -6.022], [-2.007, 1.422, -6.022], [-14.051, 2.833, -4.015], [-10.037, 2.833, -4.015], [-6.022, 2.833, -4.015], [-2.007, 2.833, -4.015], [-12.044, 4.245, -4.015], [-8.029, 4.245, -4.015], [-4.015, 4.245, -4.015], [0.0, 4.245, -4.015], [-12.044, 0.0, -2.007], [-14.051, 1.422, -2.007], [-8.029, 0.0, -2.007], [-10.037, 1.422, -2.007], [-4.015, 0.0, -2.007], [-6.022, 1.422, -2.007], [0.0, 0.0, -2.007], [-2.007, 1.422, -2.007], [-14.051, 2.833, 0.0], [-10.037, 2.833, 0.0], [-6.022, 2.833, 0.0], [-2.007, 2.833, 0.0], [-12.044, 4.245, 0.0], [-8.029, 4.245, 0.0], [-4.015, 4.245, 0.0], [0.0, 4.245, 0.0], [-12.044, 0.0, 2.007], [-14.051, 1.422, 2.007], [-8.029, 0.0, 2.007], [-10.037, 1.422, 2.007], [-4.015, 0.0, 2.007], [-6.022, 1.422, 2.007], [0.0, 0.0, 2.007], [-2.007, 1.422, 2.007], [-14.051, 2.833, 4.015], [-10.037, 2.833, 4.015], [-6.022, 2.833, 4.015], [-2.007, 2.833, 4.015], [-12.044, 4.245, 4.015], [-8.029, 4.245, 4.015], [-4.015, 4.245, 4.015], [0.0, 4.245, 4.015], [-12.044, 0.0, 6.022], [-14.051, 1.422, 6.022], [-8.029, 0.0, 6.022], [-10.037, 1.422, 6.022], [-4.015, 0.0, 6.022], [-6.022, 1.422, 6.022], [0.0, 0.0, 6.022], [-2.007, 1.422, 6.022], [-12.038, 4.23, 8.021], [-0.016, 4.228, 8.025], [-8.039, 4.235, 8.029], [-4.005, 4.242, 8.039], [-6.016, 2.847, 8.014], [-14.059, 2.838, 8.021], [-10.038, 2.82, 8.037], [-2.017, 2.808, 8.051], [-12.047, 5.682, 9.982], [-8.03, 5.708, 9.984], [-0.006, 5.673, 9.999], [-4.013, 5.65, 10.054], [-6.014, 1.395, 9.995], [-14.057, 1.381, 10.006], [-10.036, 1.436, 10.085], [-2.011, 1.417, 10.104], [-15.989, 4.23, 11.961], [-7.992, 4.336, 11.988], [-6.12, 2.803, 11.953], [-12.057, 4.192, 11.999], [-4.066, 4.178, 12.03], [-14.043, 2.712, 12.031], [-9.984, 2.896, 12.071], [-1.982, 2.856, 12.11], [-12.587, 2.247, 14.111], [-15.459, 4.881, 14.252], [-7.274, 4.992, 14.264], [-12.336, 4.983, 14.265], [-4.4, 5.054, 14.282], [-6.559, 1.881, 14.245], [-15.052, 1.915, 14.275], [-10.02, 2.084, 14.369], [-2.055, 2.033, 14.42], [-8.468, 0.785, 15.885], [-13.865, 0.45, 15.888], [-5.834, 3.61, 15.902], [-0.399, 3.363, 15.927], [-11.119, 3.628, 16.026], [-3.15, 0.563, 16.042], [-13.739, 3.36, 16.205], [-8.521, 3.487, 16.243], [-11.185, 0.748, 16.249], [-3.149, 3.447, 16.256], [-0.536, 0.651, 16.254], [-5.722, 0.712, 16.287], [-15.168, 4.833, 17.867], [-7.147, 4.965, 17.877], [-15.165, 1.991, 17.906], [-1.786, 4.83, 17.901], [-7.143, 2.13, 17.91], [-9.802, 4.992, 17.895], [-1.782, 2.041, 17.947], [-4.463, 2.099, 17.953], [-12.497, 4.921, 17.924], [-9.803, 2.118, 17.948], [-12.49, 2.064, 17.958], [-4.476, 4.878, 17.953], [-0.432, 0.573, 19.832], [-13.842, 3.539, 19.846], [-5.81, 0.618, 19.857], [-3.127, 3.515, 19.878], [-11.148, 0.619, 19.858], [-8.471, 3.574, 19.842], [-0.431, 3.463, 19.81], [-13.842, 0.632, 19.815], [-5.825, 3.499, 19.825], [-3.122, 0.625, 19.813], [-11.142, 3.528, 19.807], [-8.46, 0.681, 19.817], [-15.169, 2.055, 21.694], [-12.488, 4.915, 21.714], [-4.462, 2.059, 21.691], [-1.785, 4.883, 21.702], [-9.812, 2.102, 21.683], [-7.14, 4.919, 21.737], [-1.784, 2.041, 21.684], [-15.168, 4.892, 21.729], [-7.141, 2.087, 21.711], [-4.462, 4.893, 21.72], [-12.488, 2.084, 21.675], [-9.813, 4.93, 21.708], [-0.461, 0.688, 23.56], [-13.824, 3.436, 23.528], [-5.799, 0.704, 23.544], [-3.118, 3.414, 23.557], [-11.147, 0.738, 23.553], [-8.487, 3.459, 23.571], [-0.471, 3.457, 23.586], [-13.814, 0.676, 23.59], [-5.79, 3.47, 23.608], [-3.115, 0.635, 23.6], [-11.141, 3.502, 23.596], [-8.5, 0.684, 23.598]]}, "structure_relaxed_in_r2scan": {"lattice_angstrom": [[0.0, 5.667, 0.0], [-16.059, 0.0, 0.0], [-2.785, -2.772, 43.323]], "species": ["Rh", "Rh", "Rh", "Rh", "Rh", "Rh", "Rh", "Rh", "Rh", "Rh", "Rh", "Rh", "Ti", "Ti", "Ti", "Ti", "Ti", "Ti", "Rh", "Rh", "Rh", "Rh", "Rh", "Rh", "As", "As", "As", "Ga", "As", "Ga", "Ga", "Ga", "Al", "Al", "As", "Al", "As", "Al", "As", "As", "As", "As", "As", "As", "Ga", "Ga", "Ga", "Ga", "Al", "Al", "Al", "Al", "As", "As", "As", "As", "Ga", "As", "Ga", "As", "Ga", "As", "Ga", "As", "Al", "Al", "Al", "Al", "As", "As", "As", "As", "Ga", "As", "Ga", "As", "Ga", "As", "Ga", "As", "Al", "Al", "Al", "Al", "As", "As", "As", "As", "Ga", "As", "Ga", "As", "Ga", "As", "Ga", "As", "Al", "Al", "Al", "Al", "As", "As", "As", "As", "Ga", "As", "Ga", "As", "Ga", "As", "Ga", "As", "As", "As", "As", "As", "Al", "Al", "Al", "Al", "Ga", "Ga", "Ga", "Ga", "As", "As", "As", "As", "As", "As", "Al", "As", "As", "Al", "Al", "Al", "Rh", "Ga", "Ga", "Ga", "Ga", "As", "As", "As", "As", "Rh", "Rh", "Rh", "Rh", "Rh", "Rh", "Ti", "Ti", "Ti", "Ti", "Ti", "Ti", "Rh", "Rh", "Rh", "Rh", "Rh", "Rh", "Rh", "Rh", "Rh", "Rh", "Rh", "Rh", "Ti", "Ti", "Ti", "Ti", "Ti", "Ti", "Rh", "Rh", "Rh", "Rh", "Rh", "Rh", "Rh", "Rh", "Rh", "Rh", "Rh", "Rh", "Rh", "Rh", "Rh", "Rh", "Rh", "Rh", "Ti", "Ti", "Ti", "Ti", "Ti", "Ti", "Rh", "Rh", "Rh", "Rh", "Rh", "Rh"], "cartesian_positions_angstrom": [[-12.394, 4.845, -17.878], [-4.357, 4.826, -17.86], [-12.389, 1.975, -17.917], [-9.691, 2.043, -17.915], [-4.354, 2.049, -17.891], [-1.672, 1.984, -17.896], [-7.057, 2.084, -17.882], [-15.075, 1.938, -17.876], [-9.695, 4.887, -17.816], [-15.071, 4.796, -17.827], [-1.674, 4.791, -17.814], [-7.056, 4.876, -17.805], [-5.639, 0.657, -16.292], [-13.649, 3.345, -16.275], [-11.067, 0.632, -16.268], [-3.042, 3.404, -16.219], [-8.433, 3.42, -16.195], [-0.381, 0.586, -16.23], [-11.053, 3.449, -15.997], [-3.02, 0.563, -15.973], [-0.336, 3.324, -15.889], [-5.728, 3.508, -15.874], [-13.735, 0.475, -15.877], [-8.373, 0.74, -15.859], [-1.87, 1.957, -14.376], [-10.052, 1.911, -14.352], [-14.726, 2.031, -14.287], [-12.216, 4.853, -14.288], [-6.531, 1.853, -14.232], [-4.347, 5.03, -14.266], [-15.185, 4.79, -14.27], [-7.151, 4.962, -14.261], [-1.946, 2.872, -12.108], [-9.97, 2.866, -12.102], [-4.045, 4.156, -12.01], [-14.143, 2.825, -11.967], [-7.986, 4.324, -12.01], [-6.109, 2.793, -11.948], [-12.061, 4.151, -11.972], [-16.03, 4.35, -11.987], [-2.0, 1.442, -10.086], [-10.017, 1.436, -10.081], [-14.03, 1.39, -10.009], [-5.998, 1.378, -9.989], [-3.988, 5.65, -10.053], [-12.015, 5.665, -10.042], [-8.02, 5.694, -9.997], [0.007, 5.712, -9.98], [-2.012, 2.824, -8.044], [-10.038, 2.824, -8.044], [-14.038, 2.848, -8.029], [-6.009, 2.846, -8.023], [-4.0, 4.254, -8.029], [-12.029, 4.255, -8.028], [-8.032, 4.236, -8.025], [-0.005, 4.238, -8.021], [-12.044, 0.0, -6.022], [-14.051, 1.422, -6.022], [-8.029, 0.0, -6.022], [-10.037, 1.422, -6.022], [-4.015, 0.0, -6.022], [-6.022, 1.422, -6.022], [0.0, 0.0, -6.022], [-2.007, 1.422, -6.022], [-14.051, 2.833, -4.015], [-10.037, 2.833, -4.015], [-6.022, 2.833, -4.015], [-2.007, 2.833, -4.015], [-12.044, 4.245, -4.015], [-8.029, 4.245, -4.015], [-4.015, 4.245, -4.015], [0.0, 4.245, -4.015], [-12.044, 0.0, -2.007], [-14.051, 1.422, -2.007], [-8.029, 0.0, -2.007], [-10.037, 1.422, -2.007], [-4.015, 0.0, -2.007], [-6.022, 1.422, -2.007], [0.0, 0.0, -2.007], [-2.007, 1.422, -2.007], [-14.051, 2.833, 0.0], [-10.037, 2.833, 0.0], [-6.022, 2.833, 0.0], [-2.007, 2.833, 0.0], [-12.044, 4.245, 0.0], [-8.029, 4.245, 0.0], [-4.015, 4.245, 0.0], [0.0, 4.245, 0.0], [-12.044, 0.0, 2.007], [-14.051, 1.422, 2.007], [-8.029, 0.0, 2.007], [-10.037, 1.422, 2.007], [-4.015, 0.0, 2.007], [-6.022, 1.422, 2.007], [0.0, 0.0, 2.007], [-2.007, 1.422, 2.007], [-14.051, 2.833, 4.015], [-10.037, 2.833, 4.015], [-6.022, 2.833, 4.015], [-2.007, 2.833, 4.015], [-12.044, 4.245, 4.015], [-8.029, 4.245, 4.015], [-4.015, 4.245, 4.015], [0.0, 4.245, 4.015], [-12.044, 0.0, 6.022], [-14.051, 1.422, 6.022], [-8.029, 0.0, 6.022], [-10.037, 1.422, 6.022], [-4.015, 0.0, 6.022], [-6.022, 1.422, 6.022], [0.0, 0.0, 6.022], [-2.007, 1.422, 6.022], [-12.029, 4.238, 8.018], [-0.008, 4.236, 8.027], [-8.031, 4.244, 8.028], [-3.995, 4.253, 8.034], [-6.006, 2.854, 8.02], [-14.046, 2.842, 8.034], [-10.032, 2.822, 8.045], [-2.008, 2.812, 8.058], [-12.03, 5.667, 10.008], [-8.012, 5.718, 9.99], [0.01, 5.678, 10.012], [-4.0, 5.652, 10.06], [-5.994, 1.402, 9.994], [-14.038, 1.377, 10.012], [-10.024, 1.44, 10.088], [-1.998, 1.422, 10.109], [-15.958, 4.231, 11.969], [-7.954, 4.356, 11.996], [-6.09, 2.815, 11.961], [-12.029, 4.163, 11.991], [-4.041, 4.188, 12.035], [-14.029, 2.691, 12.058], [-9.932, 2.915, 12.079], [-1.959, 2.867, 12.127], [-12.562, 2.155, 14.098], [-15.435, 4.854, 14.271], [-7.252, 5.01, 14.285], [-12.34, 5.029, 14.235], [-4.429, 5.055, 14.298], [-6.555, 1.887, 14.245], [-15.078, 1.91, 14.28], [-10.023, 2.073, 14.367], [-2.054, 2.044, 14.439], [-8.487, 0.792, 15.89], [-13.891, 0.498, 15.912], [-5.832, 3.56, 15.907], [-0.429, 3.367, 15.935], [-11.137, 3.607, 16.001], [-3.143, 0.602, 16.027], [-13.748, 3.383, 16.228], [-8.534, 3.505, 16.254], [-11.215, 0.735, 16.277], [-3.166, 3.467, 16.284], [-0.518, 0.624, 16.306], [-5.748, 0.704, 16.329], [-15.174, 4.836, 17.859], [-7.166, 4.937, 17.852], [-15.174, 2.005, 17.913], [-1.792, 4.841, 17.877], [-7.169, 2.14, 17.913], [-9.809, 4.985, 17.844], [-1.788, 2.042, 17.94], [-4.473, 2.094, 17.944], [-12.508, 4.905, 17.902], [-9.811, 2.124, 17.94], [-12.512, 2.067, 17.947], [-4.478, 4.885, 17.923], [-0.441, 0.583, 19.84], [-13.848, 3.53, 19.847], [-5.819, 0.617, 19.84], [-3.135, 3.512, 19.875], [-11.151, 0.61, 19.846], [-8.483, 3.562, 19.848], [-0.445, 3.479, 19.796], [-13.841, 0.628, 19.805], [-5.825, 3.5, 19.811], [-3.135, 0.626, 19.808], [-11.153, 3.526, 19.793], [-8.476, 0.654, 19.797], [-15.176, 2.062, 21.672], [-12.494, 4.908, 21.696], [-4.471, 2.061, 21.667], [-1.792, 4.89, 21.688], [-9.817, 2.084, 21.658], [-7.148, 4.912, 21.71], [-1.79, 2.049, 21.669], [-15.174, 4.895, 21.705], [-7.149, 2.08, 21.682], [-4.472, 4.899, 21.699], [-12.495, 2.08, 21.65], [-9.821, 4.917, 21.697], [-0.459, 0.681, 23.52], [-13.828, 3.432, 23.504], [-5.808, 0.7, 23.504], [-3.128, 3.424, 23.511], [-11.157, 0.727, 23.503], [-8.491, 3.454, 23.54], [-0.463, 3.464, 23.555], [-13.83, 0.681, 23.559], [-5.807, 3.465, 23.57], [-3.123, 0.653, 23.571], [-11.148, 3.478, 23.565], [-8.494, 0.678, 23.566]]}}], "notes_on_the_results": {"notes": ["the search could add or remove atoms at the chemical potentials given, as if from a reservoir, and the interface energy includes what that gained; had the two crystals been their only source, with pure elements left over or the alloy's proportions shifted, the same cells would give 0.98 J/m², or less if those elements reacted in turn"]}, "run_times": ["structure search with the learned potential PET-MAD, 4 runs (92 to 205 atoms): 353 to 1,220 s each on 16 vCPUs (AMD EPYC, Intel Xeon).", "r²SCAN relaxation in our DFT code (192 atoms): 268 s on 16 vCPUs (AMD EPYC).", "r²SCAN single point in our DFT code (192 atoms): 351 s on 60 vCPUs (AMD EPYC).", "r²SCAN relaxation in our DFT code (205 atoms): 148 s on 60 vCPUs (AMD EPYC).", "r²SCAN single point in our DFT code (205 atoms): 235 s on 60 vCPUs (AMD EPYC)."]}